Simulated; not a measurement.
{"formula": "AlAs", "space_group": "F-43m", "property": "the electronic and static permittivities, Born charges and optical vibrations at Γ", "method": {"name": "the dielectric response, starting from the crystal as relaxed in B3LYP", "program": "our DFT code", "run_in": "B3LYP", "by_quantity": ["birefringence: B3LYP, of the electrons alone, at long wavelengths; in size", "refractive index: B3LYP, of the electrons alone, at long wavelengths"], "in_general": "Perturbation theory gives the electronic permittivity and, except in most magnets, the Born charges. Where it can't take the ground state's functional, another stands in. Harmonic vibrations give the ions' part. Against measurements, r²SCAN's electronic permittivity was typically 5% off (HSE06's 2%), at worst 31% high or 66% low, and the top frequency 3%. Across 120 crystals, r²SCAN's static permittivity was typically 4% off below 20, and 21% above. Our DFT code gives the electrons' response and force constants. A repeat uses VASP. Our own scripts take slopes where runs give only forces or Berry phases, impose symmetry and sum rules, find the modes, and apply Gonze and Lee's formulas."}, "caution": "Some of these results are doubtful; see the notes after them.", "values": {"electronic_permittivity": 8.1, "static_permittivity": 10.2, "refractive_index": 2.846, "birefringence": 0, "lowest_optical_vibration_at_Γ_in_cm⁻¹": 351, "highest_vibration_at_Γ_without_the_longitudinal_shift_in_cm⁻¹": 351, "highest_vibration_at_Γ_with_the_longitudinal_shift_in_cm⁻¹": 393}, "structure": {"cell": {"a": 5.736}, "sites": [["Al", "4a", 0, 0, 0], ["As", "4c", 0.25, 0.25, 0.25]], "relaxed_in": "B3LYP", "starting_structure": "a measured one from the Crystallography Open Database"}, "notes_on_the_results": {"notes": ["Our DFT code calculated the response to a field and the vibrations at Γ by perturbation theory in B3LYP, for the relaxed crystal. The field's k-mesh was a little too coarse. So the response is corrected by two thirds of the change that r²SCAN shows from that mesh to a converged one, since HSE06's electronic permittivity changed by about that share in our tests. Uncorrected, its mean is 7.96.", "Electronic permittivity ε∞, with the ions held: 8.10. Well below the gap and above the vibrations, the mean gives a refractive index of 2.846.", "Born charges in e, as means over directions: Al +2.21, As −2.21.", "Static permittivity, with the ions free and the cell held: 10.2. The ions' part comes from the vibration at 351 cm⁻¹, whose kinetic energy is 74% Al and 26% As.", "Optical vibrations at Γ, without the longitudinal shift, in cm⁻¹: 351* (×3). Those marked * are infrared-active. With the field that a long polar wave brings, the highest frequency in any direction is 393 cm⁻¹."], "on_the_method": {"caveats": ["Our DFT code calculated the response to a field and the vibrations at Γ by perturbation theory in B3LYP, for the relaxed crystal. The field's k-mesh was a little too coarse. So the response is corrected by two thirds of the change that r²SCAN shows from that mesh to a converged one, since HSE06's electronic permittivity changed by about that share in our tests."]}}, "run_times": {"this_calculation": ["Our DFT code, B3LYP DFPT Γ-point phonons with their ground state (2 atoms, 7×7×7 k-mesh): 27 s on 16 vCPUs (Intel Xeon).", "Our DFT code, B3LYP single point (2 atoms, 5×5×5 k-mesh): 3 s on 16 vCPUs (Intel Xeon).", "Our DFT code, B3LYP DFPT permittivity and Born charges with their ground state, 2 runs (2 atoms): 12 s (5×5×5 k-mesh) and 25 s (7×7×7 k-mesh) on 16 vCPUs (Intel Xeon).", "Our DFT code, r²SCAN DFPT permittivity and Born charges with their ground state, 2 runs (2 atoms, 7×7×7 k-mesh): 7 s and 39 s (8×8×8 k-mesh for the field's response in a reduced basis) on 4 vCPUs (Intel Xeon).", "Together these used 21 vCPU-minutes."]}}